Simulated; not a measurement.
{"formula": "Sr2Pt3Zn4", "space_group": "Cmce", "property": "optical response and colour of a metal", "method": {"name": "r²SCAN", "program": "dft", "known_error": "In our tests on 21 metals, its reflectance near 633 nm missed the measured one by 4 percentage points in the median, but by 19 to 28 in copper, TiN and AuAl₂, and in an earlier test by 38 in VN."}, "notes": ["The spectrum is that of independent particles, without local fields or spin–orbit coupling. The free electrons' damping isn't calculated, but taken as 0.1 eV. The transitions between bands are smeared by 0.1 eV, and their lifetimes, which would smooth peaks and dips, are left out.", "A reflectance is a flat surface's at normal incidence, and the colour is that of its mirror reflection in daylight. They and ε are means over polarisations. The film is free-standing and has that mean ε, and the sunlight is AM1.5G. The sphere is far smaller than the wavelength, and a value for a range is a mean over photon energy.", "The lowest plasmon is taken as the first energy at which ε₁ rises through zero with an ε₂ under 2, or under 5 if that zero is sharp. The strongest peak of energy loss can lie far higher. Over 8 eV ε₁ often grazes zero, so the plasmon can be many eV wide, and another zero could have counted. Its energy hasn't been tested against measurement."], "structure": {"cell": {"a": 5.761, "b": 15.281, "c": 7.829}, "sites": [["Sr", "8f", 0, 0.1149, 0.4067], ["Pt", "4a", 0, 0, 0], ["Pt", "8e", 0.25, 0.2743, 0.25], ["Zn", "8e", 0.25, 0.4432, 0.25], ["Zn", "8f", 0, 0.1831, 0.013]], "relaxed_in": "r²SCAN", "starting_structure": "a calculated one from the Alexandria database"}, "values": {"unscreened_plasma_energy_of_free_electrons_eV": 3.7, "least_unscreened_plasma_energy_over_polarisations_eV": 2.96, "polarisation_of_plasmon_and_onset": "along c", "lowest_plasmon_eV": 11.24, "interband_onset_eV": null, "reflectance_percent": {"450 nm": 52, "550 nm": 51, "633 nm": 57, "650 nm": 57}, "permittivity_at_633_nm": {"ε1": -4.1, "ε2": 16}, "interband_ε2": {"0.5 eV": 76, "0.75 eV": 50, "1 eV": 33, "1.25 eV": 22, "1.5 eV": 20, "2 eV": 15, "3 eV": 11, "5 eV": 5.6}, "plasmonic_quality_−ε1/ε2_at_633_nm": 0.26, "colour_CIELAB": {"L*": 78, "a*": 3, "b*": 0, "C*": 3}, "sunlight_absorbed_by_an_opaque_piece_percent": 39, "daylight_through_a_10_nm_film_percent": 30, "width_of_hyperbolic_range_eV": 0.0, "absorption_of_a_small_sphere_in_water_um2_per_um3": {"400 to 700 nm": 20, "700 to 1350 nm": 5.6}, "mean_interband_ε2_from_800_to_2500_nm": 37}, "ground_state": {"method": "r²SCAN", "program": "dft", "energy_above_hull_meV_per_atom": 69, "magnetic_order": "none"}, "notes_on_the_results": {"notes": ["The free electrons' plasma energy is 3.70 eV (3.0 along a, 3.1 along b and 4.8 along c). The plasmon is given for light polarised along c, where the crystal conducts best. That polarisation's ε₁ first rises through zero at 6.29 eV, but with an ε₂ of 3.5 that is too damped to count as a plasmon. With such a loss a zero counts only if its width is under a fifth of its energy, and this one's width is more than that energy. The lowest zero that is sharp, or has little loss, is the plasmon at 11.24 eV.", "For light polarised along c, the ε₂ of the transitions between bands is already over 1 at 0.3 eV, the lowest energy that is looked at, so no onset is given. A clear window, in which it stays under 1 just above the plasmon, is looked for only where the plasmon lies under 5 eV.", "At 633 nm, by axis, ε is 0.85 + 18i along a, −5.1 + 16i along b and −7.9 + 13i along c. Depending on the polarisation, it reflects 51% along a, 57% along b and 62% along c, a contrast of 11 points.", "The absorption of a small sphere of it in water has no strong, clear peak between 0.5 and 5 eV, but rises to 82 μm² per μm³ by 5 eV. The sphere's plasmon needs ε₁ near −3.5 and a small ε₂.", "From 6.43 eV to 7.59 eV, ε₁ is negative for one polarisation and positive for another, and that is the widest of several such stretches. But to count as hyperbolic it has to be larger in size than ε₂ in both, and no such range is 0.05 eV wide. Within that stretch it comes nearest at 7.18 eV, where ε is −0.29 + 3.2i along a, 0.24 + 2.5i along b and 0.28 + 3.3i along c."]}, "run_times": {"this_property": ["r²SCAN single point with independent-particle optics (18 atoms, 192 k-points, 96-point k-mesh for the optics, 274 bands, k·p interpolation between the k-points): 72 s on 16 vCPUs (Intel Xeon)."]}}